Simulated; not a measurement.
{"material": "Y on AlN(0001)", "family": "contacts to nitride semiconductors", "design": {"semiconductor": "AlN", "face": "(0001)", "contact": "Y"}, "name": "Y on AlN(0001)", "semiconductor": "AlN", "semiconductor_face": "(0001)", "contact": "Y", "contact_structure": "hcp", "contact_space_group": "P6_3/mmc", "spin": "none, so any magnetic order is left out", "terminating_element": null, "segregated_element": null, "method": "Periodic cells of alternating semiconductor and contact, each with two interfaces and its own orientation of the contact, which takes the strain. The learned potential PET-MAD chose each cell's endings and arrangement. Our DFT code then relaxed all but the semiconductor's middle in r²SCAN (PAW, 480 eV). A barrier joins r²SCAN's Fermi level to the bulk's HSE06 band edges through the electrostatic potential in that middle, with spin–orbit coupling in the valence edge. It is the named face's, and the interface energy is the mean of that face's and the opposite one's. The interface energy is against the bulk semiconductor and the strained contact, whose strain energy is the learned potential's, at the chemical potentials given, which are in the middle of any range that is left free, and against the pure element for any added atoms. That with no reservoir has each cell at the potentials that favour it least, of those that the two crystals allow. A relaxation has settled once its forces are under 0.12 eV/Å and the next step promises under 0.03 eV, or once they are under 0.35 eV/Å and two steps have gained under 0.03 eV.", "check_against_measurements": {"summary": "This method failed its comparison with measurements on such contacts. Against published electron barriers of 13 contacts on GaN and AlN, it was 1.16 eV off (root mean square), though studies of n-type and p-type layers differ by more than that among themselves. Within one study, the difference between two contacts was 1.00 eV off, which is worse than the 0.42 eV of predicting none. AlGaN₂, BN, most compounds and interface energies are unchecked. That comparison came before the search was made to favour stoichiometric faces, and a rerun of most of its cases was still worse than predicting none. The calculated gaps of GaN and AlN are 3.15 and 5.61 eV, against a measured 3.43 (Liu et al., MRS Proceedings) and 6.02 (Physical Review B 82, 075208, 2010). So these values are this method's, and aren't known to be a real contact's.", "properties": {}}, "notes": ["on this polar face the barrier is rough, as the potential's slope in the semiconductor's middle is followed in a straight line to the face", "every interface is clean and at 0 K; the search lets the outer 3 to 4 Å of each crystal mix, which for a reactive metal can take up most or all of the contact, as that may be only 11 Å thick", "the search is short and can miss the lowest arrangement, and the barriers have no image lowering or band bending", "the k-mesh is shifted to leave out the zone's centre, so states at a band's very edge aren't sampled; a negative barrier means that the Fermi level lies in the band, and its size is rough", "VASP supplied the band edges' small steps from the k-mesh to the true extrema, and the spin–orbit shift", "in choosing the cells, any more or less N than a stoichiometric face has was priced at whichever end of the semiconductor's range of chemical potentials favours it least", "the search could add or remove outer atoms, so the element that meets the contact needn't be the one that usually ends this face"], "caution": "Some of these results are doubtful; see the notes after them.", "electron_barrier_eV": 1.51, "hole_barrier_eV": 4.09, "hse06_band_gap_eV": 5.61, "interface_energy_J_per_m2": -0.07, "interface_energy_with_no_reservoir_J_per_m2": 1.1, "values_are": "means over the cells", "cells_without_a_result": 0, "barrier_standard_error_eV": 0.27, "barrier_standard_error_is": "from the 0.27 eV by which such a contact's cells usually scatter", "chemical_potentials_against_the_elements_eV": {"Al": -1.63, "N": -1.63, "Y": 0.0}, "cells": [{"contact_face": "(0001)", "contact_strains_percent": [-2.6, -2.6], "area_angstrom2": 33.4, "formula": "Al37N40Y14", "electron_barrier_eV": 1.51, "hole_barrier_eV": 4.09, "interface_energy_J_per_m2": -0.07, "rough_electron_barrier_at_the_opposite_face_eV": 1.86, "k_mesh": [6, 6, 1], "largest_force_eV_per_angstrom": 0.101, "relaxation_settled": true, "thickest_mixed_layer_angstrom": 1.2, "contact_atoms": 14, "contact_atoms_over_3.6_angstrom_from_the_semiconductors": 6, "structure_from_the_learned_potential": {"lattice_angstrom": [[6.212, 0.0, 0.0], [-3.106, 5.38, 0.0], [-1.499, 2.521, 37.236]], "species": ["Y", "Y", "Y", "N", "Al", "Y", "Y", "N", "N", "N", "N", "Al", "Al", "Al", "Al", "N", "N", "N", "N", "Al", "Al", "Al", "Al", "N", "N", "N", "N", "Al", "Al", "Al", "Al", "N", "N", "N", "N", "Al", "Al", "Al", "Al", "N", "N", "N", "N", "Al", "Al", "Al", "Al", "N", "N", "N", "N", "Al", "Al", "Al", "Al", "N", "N", "N", "N", "Al", "Al", "Al", "Al", "N", "N", "N", "N", "Al", "Al", "Al", "Al", "N", "N", "N", "Al", "N", "Al", "Al", "Al", "N", "N", "N", "Y", "Y", "Y", "Y", "Y", "Y", "Y", "Y", "Y"], "cartesian_positions_angstrom": [[-0.998, 3.828, -14.945], [5.051, 0.115, -14.923], [2.03, 2.012, -14.904], [0.968, 3.846, -13.361], [3.108, 0.048, -12.452], [-0.022, 2.078, -12.216], [2.971, 3.739, -12.082], [0.01, 5.37, -10.414], [-1.53, 2.691, -10.364], [1.533, 2.688, -10.35], [6.199, 0.004, -10.339], [3.113, 1.766, -9.724], [-1.521, 4.496, -9.702], [1.515, 4.499, -9.659], [-0.003, 1.767, -9.544], [3.107, 1.786, -7.825], [-1.546, 4.488, -7.811], [1.544, 4.486, -7.789], [-0.0, 1.789, -7.722], [4.644, 2.697, -7.166], [3.102, 0.004, -7.161], [1.567, 2.692, -7.16], [3.108, 5.362, -7.154], [0.0, -0.006, -5.28], [-1.558, 2.691, -5.286], [3.104, 0.001, -5.283], [1.558, 2.69, -5.283], [1.552, 4.482, -4.668], [3.106, 1.794, -4.665], [-1.554, 4.482, -4.666], [-0.001, 1.793, -4.676], [1.553, 4.483, -2.781], [3.106, 1.793, -2.781], [-1.553, 4.483, -2.781], [0.0, 1.793, -2.781], [0.0, 0.0, -2.193], [-1.553, 2.69, -2.193], [3.106, 0.0, -2.193], [1.553, 2.69, -2.193], [0.0, 0.0, -0.294], [-1.553, 2.69, -0.294], [3.106, 0.0, -0.294], [1.553, 2.69, -0.294], [1.553, 4.483, 0.294], [3.106, 1.793, 0.294], [-1.553, 4.483, 0.294], [0.0, 1.793, 0.294], [1.553, 4.483, 2.193], [3.106, 1.793, 2.193], [-1.553, 4.483, 2.193], [0.0, 1.793, 2.193], [0.0, 0.0, 2.781], [-1.553, 2.69, 2.781], [3.106, 0.0, 2.781], [1.553, 2.69, 2.781], [0.004, -0.011, 4.707], [-1.545, 2.699, 4.707], [3.094, 0.002, 4.706], [1.553, 2.69, 4.669], [1.543, 4.471, 5.243], [3.099, 1.808, 5.243], [-1.553, 4.483, 5.287], [0.016, 1.792, 5.243], [3.106, 1.834, 7.14], [1.521, 4.464, 7.14], [0.036, 1.775, 7.14], [-1.552, 4.484, 7.328], [4.697, 2.607, 7.709], [6.122, 0.011, 7.71], [3.16, 0.076, 7.71], [1.553, 2.692, 7.802], [3.007, 5.296, 9.623], [-1.428, 2.646, 9.623], [3.084, 0.13, 9.623], [-1.552, 4.483, 9.523], [1.553, 2.691, 9.721], [0.09, 1.654, 10.353], [3.183, 1.943, 10.353], [1.388, 4.477, 10.354], [0.428, 1.059, 12.164], [3.529, 2.535, 12.163], [0.702, 4.482, 12.165], [-1.554, 4.487, 12.707], [1.553, 2.693, 13.159], [4.66, 0.9, 13.172], [-0.519, 2.71, 16.42], [2.623, 4.483, 16.418], [2.588, 0.874, 16.413], [1.571, 2.688, 19.329], [-1.527, 4.484, 19.331], [4.67, 0.891, 19.322]]}, "structure_relaxed_in_r2scan": {"lattice_angstrom": [[6.212, 0.0, 0.0], [-3.106, 5.38, 0.0], [-1.435, 2.563, 37.221]], "species": ["Y", "Y", "Y", "N", "Al", "Y", "Y", "N", "N", "N", "N", "Al", "Al", "Al", "Al", "N", "N", "N", "N", "Al", "Al", "Al", "Al", "N", "N", "N", "N", "Al", "Al", "Al", "Al", "N", "N", "N", "N", "Al", "Al", "Al", "Al", "N", "N", "N", "N", "Al", "Al", "Al", "Al", "N", "N", "N", "N", "Al", "Al", "Al", "Al", "N", "N", "N", "N", "Al", "Al", "Al", "Al", "N", "N", "N", "N", "Al", "Al", "Al", "Al", "N", "N", "N", "Al", "N", "Al", "Al", "Al", "N", "N", "N", "Y", "Y", "Y", "Y", "Y", "Y", "Y", "Y", "Y"], "cartesian_positions_angstrom": [[-1.046, 3.901, -14.908], [4.995, 0.185, -14.901], [1.983, 2.057, -14.852], [0.997, 3.909, -13.323], [3.05, 0.012, -12.389], [-0.072, 2.178, -12.221], [2.986, 3.807, -12.112], [0.01, 5.371, -10.363], [-1.53, 2.692, -10.28], [1.534, 2.699, -10.283], [6.201, 0.002, -10.268], [3.11, 1.776, -9.729], [-1.525, 4.496, -9.694], [1.52, 4.499, -9.65], [0.004, 1.769, -9.546], [3.105, 1.787, -7.791], [-1.545, 4.489, -7.772], [1.544, 4.487, -7.752], [0.002, 1.79, -7.699], [4.646, 2.696, -7.179], [3.102, 0.007, -7.167], [1.567, 2.692, -7.171], [3.109, 5.365, -7.165], [0.001, -0.005, -5.267], [-1.558, 2.692, -5.274], [3.105, 0.002, -5.268], [1.558, 2.691, -5.269], [1.552, 4.483, -4.681], [3.106, 1.794, -4.679], [-1.553, 4.482, -4.68], [-0.0, 1.793, -4.69], [1.553, 4.483, -2.781], [3.106, 1.793, -2.781], [-1.553, 4.483, -2.781], [0.0, 1.793, -2.781], [0.0, 0.0, -2.193], [-1.553, 2.69, -2.193], [3.106, 0.0, -2.193], [1.553, 2.69, -2.193], [0.0, 0.0, -0.294], [-1.553, 2.69, -0.294], [3.106, 0.0, -0.294], [1.553, 2.69, -0.294], [1.553, 4.483, 0.294], [3.106, 1.793, 0.294], [-1.553, 4.483, 0.294], [0.0, 1.793, 0.294], [1.553, 4.483, 2.193], [3.106, 1.793, 2.193], [-1.553, 4.483, 2.193], [0.0, 1.793, 2.193], [0.0, 0.0, 2.781], [-1.553, 2.69, 2.781], [3.106, 0.0, 2.781], [1.553, 2.69, 2.781], [0.002, -0.01, 4.688], [-1.545, 2.697, 4.688], [3.096, 0.003, 4.688], [1.553, 2.69, 4.663], [1.543, 4.473, 5.258], [3.102, 1.806, 5.258], [-1.553, 4.483, 5.3], [0.013, 1.789, 5.258], [3.108, 1.829, 7.142], [1.52, 4.467, 7.142], [0.03, 1.773, 7.142], [-1.553, 4.483, 7.253], [4.697, 2.63, 7.738], [6.141, -0.003, 7.737], [3.139, 0.063, 7.738], [1.553, 2.69, 7.822], [3.009, 5.293, 9.624], [-1.43, 2.65, 9.625], [3.079, 0.127, 9.625], [-1.554, 4.483, 9.718], [1.553, 2.69, 9.72], [0.095, 1.651, 10.388], [3.181, 1.946, 10.389], [1.382, 4.471, 10.389], [0.434, 1.045, 12.165], [3.536, 2.538, 12.167], [0.689, 4.479, 12.168], [-1.554, 4.482, 12.896], [1.553, 2.688, 13.208], [4.661, 0.896, 13.227], [-0.509, 2.788, 16.491], [2.658, 4.564, 16.489], [2.597, 0.949, 16.485], [1.584, 2.779, 19.385], [-1.503, 4.561, 19.39], [4.693, 0.965, 19.389]]}}], "notes_on_the_results": {"notes": ["in cell 1 the two interfaces together hold much more N than the semiconductor's formula gives, as the search could add and remove atoms; a real contact with less N to draw on could have another barrier", "a negative interface energy may mean that the two crystals gain by reacting, or may come from where a free chemical potential was put in its range. The barrier is that of the arrangements found, and another search could give a different one", "the search could add or remove atoms at the chemical potentials given, as if from a reservoir, and the interface energy includes what that gained; had the two crystals been their only source, with pure elements left over, the same cells would give 1.10 J/m², or less if those elements reacted in turn"]}, "run_times": ["structure search with the learned potential PET-MAD (91 atoms): 402 s on 16 vCPUs (AMD EPYC).", "r²SCAN relaxation in our DFT code (91 atoms): 190 s on 16 vCPUs (AMD EPYC).", "r²SCAN single point in our DFT code (91 atoms): 231 s on 16 vCPUs (AMD EPYC)."]}